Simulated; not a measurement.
{"material": "amorphous ZrO₂", "defect": "interstitial Ni", "method": "These results are calculated by density functional theory, in the hybrid HSE06 unless a key names another functional. The film is modelled by 6 periodic cells, with no surface, which were chosen from 12 for a low energy and a wide gap. First the learned potential PET-MAD-S 1.6 quenched them from the melt at about 70 K/ps, with springs to keep hot anions from pairing. r²SCAN then aged each by keeping whichever of over 100 local disturbances lowered it, and r²SCAN+rVV10 relaxed it to zero stress. Plain r²SCAN then relaxed its atoms once more. Each site is a random hollow of a cell. The film only relaxes about the defect, and isn't melted or annealed with it, so an impurity that was there during growth may be bonded otherwise. The search can move the defect by a bond or more, and to another place at each charge. Our plane-wave PAW DFT code relaxed each charge at fixed volume and spin, first in r²SCAN (500 eV) from distorted starts and from the neighbouring charges' structures, and then in HSE06 (450 eV) from the best of those, and at some sites also from the bond that two holes make in the cell with nothing added, at Γ. Spin–orbit coupling and zero-point motion are left out. Charged cells have Kumagai and Oba's correction, and vertical levels that of Gake et al., both in our own code, with the film's dielectric constants from perturbation theory in r²SCAN, at Γ in one to three of its cells. A carrier that is trapped away from the defect gets a point charge of its own, even in a neutral cell. Where such a neutral has one pair and no spin, the defect's point charge is shifted by the dipole of the ions' moves. With a distant carrier the correction is rough, and can be off by more than the error stated below.", "known_error": "In our tests, mostly on vacancies, H and main-group guests in oxides and nitrides, a site's thermodynamic level in HSE06 moved by 0.05 eV in VASP at the same structures (root mean square), by 0.2 in a cell four times as large, and by 0.2 with 60% more starts, which moved a mean of six sites by 0.1. Most hardly moved, and a few by 1 eV or more. Those starts moved HSE06's vertical levels by 0.4 eV, and formation energies in both HSE06 and r²SCAN by 0.2, apart from two sites in Si₃N₄. Where we compared them, HSE06's gaps of such cells lay from about 1.5 eV under measured ones (SiO₂ and AlN) to about 1 over (Nb₂O₅), so whether a level near an edge is in a real film's gap isn't settled.", "check_against_measurements": "In HSE06, eleven vertical levels in amorphous oxides were 0.9 eV from measured absorption, photoemission and detrapping energies (root mean square), which misses our bar of 0.6, though an absorption also has the attraction that these leave out. The error in a change was 1.2 eV, against 2.1 for predicting none. HSE06's thermodynamic levels in two silicate glasses failed against redox potentials in melts: under 80% of pairs were in order, and changes were worse than predicting none. A melt compensates each charge and these cells don't, and the errors follow the defect's charge, by about 1 eV for each unit.", "definitions": "A level is the Fermi level at which two relaxed charges are equal in energy, whatever barrier lies between them. A vertical level keeps the atoms of its first charge, and has no attraction between electron and hole. Each method's edges are its own highest filled and lowest empty levels of the same cell with nothing added. They can be tail states, and they and the film's own traps can lie on the miscoordinated atoms that a fast quench leaves. U is the level at which a charge gains an electron less that at which it loses one. It is given only at sites where every carrier is on or beside the defect, and the spin on the Ni changes in both steps with no bond between anions made or broken, so its mean needn't be the difference of the mean levels. A carrier counts as spread if under about half of it lies in a sphere of 15 atoms' volume. So small a cell can't hold a shallow, hydrogen-like state. A state with no unpaired electron is spin-restricted. Some vertical levels' final states were also tried with two unpaired electrons, of parallel or opposed spins, and the lowest that is on or beside the defect counts. Each method has its own state of each charge, which is the lowest that it found before any correction, except that one with a spread carrier has to be 0.7 eV lower to count, and one with a carrier trapped elsewhere 0.5 eV. Charges that weren't tried can be lower, as the film itself can trap further carriers. A bond is any contact within 0.45 Å of the covalent radii's sum that no third atom bridges at over 80°. But two cations, or two anions, that have two N or O neighbours in common count as bonded only if they share a filled orbital near the gap. Formation energies have the Fermi level at the method's own valence edge, and exchange atoms with fcc Ni. They leave out what the glass itself gained, where undoing the defect shows a gain. If the Ni held all the change, its formal valence would be the charge. An atom's spin or share is that in its Voronoi cell. Where a state lists contacts between the film's cations, two that have an N or O neighbour in common appear only if they share a filled orbital near the gap. A real bond can be missing from that list.", "charges_tried": ["+4", "+3", "+2", "+1", "0"], "site": "6 of 6", "place_angstrom": [6.68, 4.76, 8.66], "the_host_cells_atoms_by_number_of_bonds_in_r2scan": {"O": {"2": 3, "3": 46, "4": 23}, "Zr": {"5": 1, "6": 15, "7": 19, "8": 1}}, "structure_before_relaxing_made_from_the_r2scan_host": {"lattice_angstrom": [[10.994, 0.081, 0.074], [0.081, 10.905, 0.126], [0.074, 0.126, 11.398]], "positions_angstrom": {"O1": [4.86, 6.27, 2.72], "O2": [1.33, 9.78, 9.16], "O3": [1.56, 4.63, 2.19], "O4": [8.63, 9.08, 5.44], "O5": [1.15, 8.59, 0.86], "O6": [3.17, 3.55, 7.18], "O7": [1.29, 1.63, 1.76], "O8": [3.25, 0.79, 4.55], "O9": [8.78, 1.88, 11.35], "O10": [1.94, 6.89, 8.3], "O11": [4.23, 0.2, 7.14], "O12": [4.74, 4.0, 4.58], "O13": [1.36, 8.25, 5.72], "O14": [10.68, 7.02, 3.38], "O15": [9.12, 9.49, 0.29], "O16": [6.85, 5.17, 5.95], "O17": [9.93, 2.84, 2.06], "O18": [4.96, 5.86, 8.53], "O19": [7.55, 9.6, 9.31], "O20": [2.74, 5.62, 5.71], "O21": [7.05, 10.8, 6.62], "O22": [7.15, 7.21, 10.56], "O23": [6.08, 8.7, 4.34], "O24": [2.41, 1.27, 8.63], "O25": [8.53, 10.79, 3.04], "O26": [8.61, 3.41, 7.22], "O27": [5.68, 0.13, 3.44], "O28": [7.58, 5.42, 1.07], "O29": [0.25, 1.06, 4.26], "O30": [7.29, 3.99, 10.38], "O31": [9.87, 10.48, 9.27], "O32": [3.7, 9.11, 5.3], "O33": [3.99, 8.4, 8.26], "O34": [10.1, 6.32, 1.08], "O35": [4.88, 6.81, 5.82], "O36": [9.74, 4.17, 11.08], "O37": [2.22, 6.03, 0.09], "O38": [5.79, 3.35, 7.77], "O39": [5.4, 1.76, 5.48], "O40": [8.26, 4.4, 3.23], "O41": [3.13, 10.69, 11.05], "O42": [10.56, 3.95, 4.82], "O43": [4.65, 7.76, 10.76], "O44": [3.84, 3.52, 2.21], "O45": [0.65, 4.57, 8.17], "O46": [1.56, 3.14, 10.99], "O47": [7.77, 1.54, 8.84], "O48": [0.28, 0.12, 0.01], "O49": [0.97, 2.34, 6.91], "O50": [8.19, 2.13, 5.07], "O51": [9.76, 0.25, 6.69], "O52": [10.43, 7.45, 10.1], "O53": [6.68, 10.76, 0.66], "O54": [9.17, 5.47, 8.89], "O55": [4.88, 5.27, 11.4], "O56": [10.93, 6.08, 6.26], "O57": [7.51, 7.74, 2.2], "O58": [3.2, 4.48, 9.71], "O59": [2.13, 3.36, 4.54], "O60": [9.99, 8.19, 7.39], "O61": [2.49, 6.91, 3.2], "O62": [8.65, 6.5, 4.8], "O63": [4.62, 2.54, 10.69], "O64": [10.85, 9.64, 4.29], "O65": [10.77, 2.22, 9.39], "O66": [2.59, 9.57, 2.97], "O67": [6.43, 2.47, 2.07], "O68": [5.2, 10.3, 9.78], "O69": [3.85, 0.82, 1.68], "O70": [1.78, 10.8, 6.7], "O71": [5.13, 8.7, 1.71], "O72": [6.96, 8.06, 7.41], "Zr73": [1.81, 3.17, 8.94], "Zr74": [4.86, 4.76, 6.45], "Zr75": [8.81, 6.31, 2.68], "Zr76": [0.59, 2.77, 3.28], "Zr77": [10.78, 2.15, 0.3], "Zr78": [8.27, 11.0, 10.63], "Zr79": [2.06, 10.68, 1.35], "Zr80": [8.59, 9.63, 7.56], "Zr81": [4.85, 0.69, 11.36], "Zr82": [5.99, 8.37, 9.26], "Zr83": [1.09, 4.3, 6.12], "Zr84": [8.92, 3.3, 9.26], "Zr85": [1.01, 6.73, 1.73], "Zr86": [5.31, 10.55, 5.5], "Zr87": [2.97, 1.64, 6.38], "Zr88": [1.74, 10.13, 4.79], "Zr89": [10.83, 6.56, 8.28], "Zr90": [9.38, 0.24, 4.6], "Zr91": [4.16, 8.17, 3.35], "Zr92": [8.58, 4.17, 5.24], "Zr93": [4.9, 2.08, 3.3], "Zr94": [6.91, 7.29, 5.61], "Zr95": [7.09, 1.93, 6.89], "Zr96": [8.93, 6.11, 10.81], "Zr97": [6.99, 9.75, 2.47], "Zr98": [0.28, 0.51, 7.99], "Zr99": [10.95, 9.33, 10.79], "Zr100": [10.35, 7.87, 5.25], "Zr101": [8.01, 3.36, 1.32], "Zr102": [3.33, 10.3, 8.94], "Zr103": [2.94, 4.11, 0.49], "Zr104": [3.01, 7.53, 6.56], "Zr105": [3.26, 4.99, 3.58], "Zr106": [5.44, 4.09, 9.67], "Zr107": [3.37, 6.56, 9.74], "Zr108": [5.81, 6.78, 0.9], "Ni109": [6.68, 4.76, 8.66]}}, "gap_in_hse06_ev": 5.24, "gap_in_r2scan_ev": 4.07, "levels": [{"charges": "+4/+3", "above_valence_edge_in_hse06_ev": 1.63, "below_conduction_edge_in_hse06_ev": 3.61, "above_valence_edge_in_r2scan_ev": 0.13, "notes_on_hse06": ["Here a carrier lies mainly on the film's atoms beyond the defect's first neighbours at charge +4, in a trap that the film has anyway or that the defect made."]}, {"charges": "+3/+2", "above_valence_edge_in_hse06_ev": 0.46, "below_conduction_edge_in_hse06_ev": 4.78, "above_valence_edge_in_r2scan_ev": 0.21}, {"charges": "+2/+1", "above_valence_edge_in_hse06_ev": 2.98, "below_conduction_edge_in_hse06_ev": 2.26, "above_valence_edge_in_r2scan_ev": 2.14}, {"charges": "+1/0", "above_valence_edge_in_hse06_ev": 4.39, "below_conduction_edge_in_hse06_ev": 0.85, "above_valence_edge_in_r2scan_ev": 3.11}, {"charges": "+4/+2", "above_valence_edge_in_hse06_ev": 1.04, "below_conduction_edge_in_hse06_ev": 4.19, "above_valence_edge_in_r2scan_ev": 0.17, "notes_on_hse06": ["Here a carrier lies mainly on the film's atoms beyond the defect's first neighbours at charge +4, in a trap that the film has anyway or that the defect made."]}], "vertical_levels": [{"from_charge": "+3", "to_charge": "+2", "above_valence_edge_in_hse06_ev": 1.85, "below_conduction_edge_in_hse06_ev": 3.39}, {"from_charge": "+2", "to_charge": "+1", "above_valence_edge_in_hse06_ev": 4.71, "below_conduction_edge_in_hse06_ev": 0.53}, {"from_charge": "+1", "to_charge": "+2", "above_valence_edge_in_hse06_ev": 1.54, "below_conduction_edge_in_hse06_ev": 3.7}, {"from_charge": "0", "to_charge": "+1", "above_valence_edge_in_hse06_ev": 2.57, "below_conduction_edge_in_hse06_ev": 2.67}], "u_by_charge_in_hse06_ev": {"+2": 2.52, "+1": 1.41}, "states_in_hse06": [{"charge": "+4", "unpaired_electrons": 2, "carriers": "some trapped elsewhere in the film", "lowest_of_the_charges_tried_at_fermi_levels": "below 1.04 eV", "formation_energy_in_r2scan_ev": -3.59, "correction_included_in_hse06_ev": 1.76, "bonds_of_the_added_Ni": "O at 2.03, O at 2.12, O at 2.12, O at 2.13, O at 2.21, O at 2.24 Å", "new_bonds_between_anions": ["O39–O50 at 1.45 Å"], "atoms_with_most_spin": [{"atom": "Ni109", "spin": 1.73}], "trapped_pairs": [{"what": "two holes, in a new bond", "mainly_on": [{"atom": "O39", "from_the_added_atom_angstrom": 5.4, "bonds": "O at 1.45, Zr at 2.23, Zr at 2.37, Zr at 2.40 Å"}, {"atom": "O50", "from_the_added_atom_angstrom": 5.1, "bonds": "O at 1.45, Zr at 2.14, Zr at 2.37, Zr at 2.86 Å"}]}], "other_minima": [{"uncorrected_energy_over_this_in_hse06_ev": 1.04, "unpaired_electrons": 2}, {"uncorrected_energy_over_this_in_hse06_ev": 1.33, "unpaired_electrons": 0, "carriers": "on or beside the defect"}, {"uncorrected_energy_over_this_in_hse06_ev": 1.35, "unpaired_electrons": 4}], "unpaired_electrons_tried_in_either_method": [0, 2, 4], "starts": {"HSE06": 4, "r²SCAN": 25}, "largest_force_ev_per_angstrom": 0.018, "relaxed_positions_of_atoms_that_moved_over_0.15_angstrom": {"O8": [3.67, 1.03, 4.63], "O11": [4.33, 0.45, 7.06], "O16": [6.89, 5.29, 6.34], "O22": [7.17, 7.1, 10.35], "O27": [5.63, 0.04, 3.31], "O30": [7.26, 4.32, 9.8], "O38": [5.61, 3.2, 7.67], "O39": [6.19, 1.88, 5.06], "O42": [10.42, 3.82, 4.9], "O47": [7.82, 1.62, 8.96], "O50": [7.62, 2.11, 5.08], "O54": [9.14, 5.63, 8.77], "O64": [10.88, 9.49, 4.26], "O72": [7.06, 7.88, 7.56], "Zr82": [5.96, 8.53, 9.29], "Zr90": [9.45, -0.02, 4.57], "Zr92": [8.49, 4.3, 5.3], "Zr93": [4.88, 2.05, 3.1], "Zr95": [7.04, 1.85, 7.12], "Zr106": [5.33, 3.97, 9.63], "Ni109": [7.16, 5.96, 8.46]}}, {"charge": "+3", "unpaired_electrons": 1, "carriers": "on or beside the defect", "formation_energy_in_r2scan_ev": -3.46, "correction_included_in_hse06_ev": 1.21, "bonds_of_the_added_Ni": "O at 1.87, O at 1.88, O at 1.91, O at 1.92, O at 2.10 Å", "atoms_with_most_spin": [{"atom": "Ni109", "spin": 0.93}, {"atom": "O22", "spin": 0.13, "from_the_added_atom_angstrom": 2.1, "bonds": "Ni at 2.10, Zr at 2.15, Zr at 2.16, Zr at 2.32 Å"}], "other_minima": [{"uncorrected_energy_over_this_in_hse06_ev": 0.2, "unpaired_electrons": 1}, {"uncorrected_energy_over_this_in_hse06_ev": 0.3, "unpaired_electrons": 3}, {"uncorrected_energy_over_this_in_hse06_ev": 1.68, "unpaired_electrons": 1, "carriers": "some trapped elsewhere in the film"}, {"uncorrected_energy_over_this_in_hse06_ev": 2.49, "unpaired_electrons": 3, "carriers": "some trapped elsewhere in the film"}], "unpaired_electrons_tried_in_either_method": [1, 3], "starts": {"HSE06": 5, "r²SCAN": 27}, "largest_force_ev_per_angstrom": 0.02, "relaxed_positions_of_atoms_that_moved_over_0.15_angstrom": {"O4": [8.45, 8.74, 5.7], "O7": [1.33, 1.78, 1.63], "O16": [6.89, 5.17, 6.12], "O18": [5.25, 5.81, 8.62], "O22": [7.18, 7.12, 10.43], "O25": [8.52, 10.66, 3.25], "O29": [0.35, 1.08, 4.08], "O30": [7.25, 4.46, 9.75], "O35": [4.91, 6.79, 5.98], "O36": [9.68, 4.21, 10.91], "O38": [5.67, 3.22, 7.69], "O46": [1.48, 3.3, 10.91], "O54": [9.02, 5.78, 8.75], "O60": [10.2, 8.32, 7.46], "O63": [4.67, 2.46, 10.82], "O64": [10.75, 9.7, 4.6], "O72": [7.06, 7.63, 7.71], "Zr82": [5.93, 8.51, 9.34], "Zr89": [10.95, 6.67, 8.29], "Zr90": [9.5, 0.49, 4.58], "Zr101": [8.01, 3.32, 1.49], "Zr106": [5.32, 3.87, 9.59], "Ni109": [7.15, 5.98, 8.67]}}, {"charge": "+2", "unpaired_electrons": 2, "carriers": "on or beside the defect", "lowest_of_the_charges_tried_at_fermi_levels": "above 1.04 eV and below 2.98 eV", "formation_energy_in_r2scan_ev": -3.25, "correction_included_in_hse06_ev": 0.67, "bonds_of_the_added_Ni": "O at 2.03, O at 2.07, O at 2.11, O at 2.13, O at 2.26, O at 2.27 Å", "atoms_with_most_spin": [{"atom": "Ni109", "spin": 1.73}], "other_minima": [{"uncorrected_energy_over_this_in_hse06_ev": 0.15, "unpaired_electrons": 2}], "unpaired_electrons_tried_in_either_method": [0, 2], "starts": {"HSE06": 2, "r²SCAN": 16}, "largest_force_ev_per_angstrom": 0.039, "relaxed_positions_of_atoms_that_moved_over_0.15_angstrom": {"O4": [8.49, 8.81, 5.61], "O16": [6.95, 5.26, 6.31], "O22": [7.17, 7.11, 10.39], "O25": [8.52, 10.68, 3.21], "O30": [7.25, 4.34, 9.86], "O38": [5.7, 3.22, 7.69], "O54": [9.15, 5.65, 8.78], "O60": [10.14, 8.28, 7.44], "O64": [10.78, 9.69, 4.54], "O72": [7.03, 7.83, 7.61], "Zr90": [9.48, 0.45, 4.6], "Zr101": [8.03, 3.35, 1.47], "Zr106": [5.34, 3.91, 9.6], "Ni109": [7.17, 5.94, 8.45]}}, {"charge": "+1", "unpaired_electrons": 1, "carriers": "on or beside the defect", "lowest_of_the_charges_tried_at_fermi_levels": "above 2.98 eV and below 4.39 eV", "formation_energy_in_r2scan_ev": -1.11, "correction_included_in_hse06_ev": 0.26, "bonds_of_the_added_Ni": "O at 1.90, O at 1.94, O at 2.08 Å", "atoms_with_most_spin": [{"atom": "Ni109", "spin": 0.93}], "other_minima": [{"uncorrected_energy_over_this_in_hse06_ev": 0.35, "unpaired_electrons": 1}], "unpaired_electrons_tried_in_either_method": [1, 3], "starts": {"HSE06": 2, "r²SCAN": 16}, "largest_force_ev_per_angstrom": 0.032, "relaxed_positions_of_atoms_that_moved_over_0.15_angstrom": {"O4": [8.56, 8.95, 5.5], "O26": [8.49, 3.53, 7.28], "O72": [7.07, 7.83, 7.5], "Ni109": [7.84, 5.49, 7.59]}}, {"charge": "0", "unpaired_electrons": 0, "carriers": "on or beside the defect", "lowest_of_the_charges_tried_at_fermi_levels": "above 4.39 eV", "formation_energy_in_r2scan_ev": 1.99, "bonds_of_the_added_Ni": "O at 1.83, O at 1.84 Å", "other_minima": [{"uncorrected_energy_over_this_in_hse06_ev": 0.18, "unpaired_electrons": 0}], "unpaired_electrons_tried_in_either_method": [0, 2], "starts": {"HSE06": 2, "r²SCAN": 16}, "largest_force_ev_per_angstrom": 0.044, "relaxed_positions_of_atoms_that_moved_over_0.15_angstrom": {"O4": [8.54, 8.78, 5.6], "O13": [1.46, 8.17, 5.61], "O25": [8.51, 10.66, 3.23], "O60": [10.35, 8.41, 7.38], "O64": [10.81, 9.68, 4.51], "Zr90": [9.46, 0.41, 4.64], "Ni109": [7.97, 6.69, 8.11]}}]}